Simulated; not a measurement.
{"series": "Permittivity and gap: perovskite SrTiO₃ with n times 1 Ti for Sr and 1 Sr vacancy, in the lowest arrangement found, stress-free", "what_changes": "the share", "about": "These values are gathered from the members' own records, and the series may have further members that aren't given here. A pair of members is compared in the methods that have both. The methods disagree on it if two put it in opposite orders, each by more than any stated margin, and it's otherwise too close to tell if one is within that margin. Signs are counted likewise. A percentage is null where the mean size is within the margin. Agreement between methods doesn't show that they're right.", "quantities": [{"quantity": "1000 over the mean static permittivity", "methods_and_checks": [{"for": ["n = 0"], "about": "DFT in VASP at 0 K, in small ordered cells, from structures that the learned potential PET-MAD proposed. Each functional has its own relaxations. A ferroelectric cell's permittivity is that of one frozen domain. So a dopant or strain that makes it more polar can lower it here, and yet raise it at room temperature, by bringing the Curie point nearer. No such permittivity has a check against measurements. Of the checks against measurements that bear on such cells, r²SCAN+rVV10 passed 2 and missed 2, as the members' records say. Undoped SrTiO₃ is slightly ferroelectric here in r²SCAN+rVV10 and PBEsol, but not in the LDA, so a change that undoes this can raise its permittivity. The real crystal isn't polar even when cold, because of its ions' quantum motion, which is left out here."}, {"for": ["n = 1 in 8 formula units, Sr₆Ti₉O₂₄", "n = 1 in 4 formula units, Sr₂Ti₅O₁₂"], "about": "DFT in VASP at 0 K, in small ordered cells, from structures that the learned potential PET-MAD proposed. Each functional has its own relaxations. A ferroelectric cell's permittivity is that of one frozen domain. So a dopant or strain that makes it more polar can lower it here, and yet raise it at room temperature, by bringing the Curie point nearer. No such permittivity has a check against measurements. Of the checks against measurements that bear on such cells, r²SCAN+rVV10 passed 2 and missed 3, as the members' records say. It missed the check of changes with doping and alloying. A doped cell is one arrangement in one shape of cell, either of which can decide the sign of a change. Undoped SrTiO₃ is slightly ferroelectric here in r²SCAN+rVV10 and PBEsol, but not in the LDA, so a change that undoes this can raise its permittivity. The real crystal isn't polar even when cold, because of its ions' quantum motion, which is left out here."}], "members": [{"member": "n = 0", "note": "By formal charges, its ions' shifts give a polarisation in µC/cm² of 8.6 in r²SCAN+rVV10, 13.5 in PBEsol and 0 in the LDA. Its own record lists a doubt.", "r²SCAN+rVV10": 1.5, "PBEsol": 3.1, "LDA": 1.5}, {"member": "n = 1 in 8 formula units, Sr₆Ti₉O₂₄", "note": "By formal charges, its ions' shifts give a polarisation in µC/cm² of 46.4 in r²SCAN+rVV10, 48.1 in PBEsol and 43.1 in the LDA. Its own record lists a doubt.", "r²SCAN+rVV10": 16.8, "PBEsol": 16.4, "LDA": 12.4}, {"member": "n = 1 in 4 formula units, Sr₂Ti₅O₁₂", "note": "By formal charges, its ions' shifts give a polarisation in µC/cm² of 75.3 in r²SCAN+rVV10, 76.9 in PBEsol and 70.7 in the LDA. The perovskite cell ends in another form in the LDA than in r²SCAN+rVV10 and PBEsol, so their values are for different structures, in which some distances differ by about 0.5 Å or more, even at one volume. Its own record lists a doubt.", "r²SCAN+rVV10": 41.0, "PBEsol": 39.7, "LDA": 26.0}], "agreement": {"margin": 0.4, "all methods": {"on_each_member's_sign": {"agree": 3, "disagree": 0}, "on_each_pair's_order": {"agree": 3, "disagree": 0}}, "PBEsol against r²SCAN+rVV10": {"on_each_member's_sign": {"agree": 3, "disagree": 0}, "on_each_pair's_order": {"agree": 3, "disagree": 0}, "mean_difference": -0.0333, "mean_absolute_difference_as_percent_of_the_mean_size": 5.6, "mean_absolute_difference_in_changes_between_members_as_percent_of_their_mean_size": 7.3}, "LDA against r²SCAN+rVV10": {"on_each_member's_sign": {"agree": 3, "disagree": 0}, "on_each_pair's_order": {"agree": 3, "disagree": 0}, "mean_difference": -6.47, "mean_absolute_difference_as_percent_of_the_mean_size": 32.7, "mean_absolute_difference_in_changes_between_members_as_percent_of_their_mean_size": 38.0}}}, {"quantity": "the permittivity between fields of ±1 MV/cm along the most polarisable axis", "methods_and_checks": [{"for": ["n = 0"], "about": "DFT in VASP at 0 K, in small ordered cells, from structures that the learned potential PET-MAD proposed. Each functional has its own relaxations. Of the checks against measurements that bear on such cells, r²SCAN+rVV10 passed none and missed 1, as the members' records say."}, {"for": ["n = 1 in 8 formula units, Sr₆Ti₉O₂₄", "n = 1 in 4 formula units, Sr₂Ti₅O₁₂"], "about": "DFT in VASP at 0 K, in small ordered cells, from structures that the learned potential PET-MAD proposed. Each functional has its own relaxations. Of the checks against measurements that bear on such cells, r²SCAN+rVV10 passed none and missed 1, as the members' records say. A doped cell is one arrangement in one shape of cell, either of which can decide the sign of a change."}], "members": [{"member": "n = 0", "note": "The field switches it in r²SCAN+rVV10 and PBEsol. Its own record lists a doubt.", "r²SCAN+rVV10": 239.0, "PBEsol": 267.0, "LDA": 195.0}, {"member": "n = 1 in 8 formula units, Sr₆Ti₉O₂₄", "note": "The field switches it in r²SCAN+rVV10 and PBEsol. Its own record lists a doubt.", "r²SCAN+rVV10": 88.2, "PBEsol": 88.9, "LDA": 81.5}, {"member": "n = 1 in 4 formula units, Sr₂Ti₅O₁₂", "note": "The perovskite cell ends in another form in the LDA than in r²SCAN+rVV10 and PBEsol, so their values are for different structures, in which some distances differ by about 0.5 Å or more, even at one volume. Its own record lists a doubt.", "r²SCAN+rVV10": 31.3, "PBEsol": 32.2, "LDA": 43.5}], "agreement": {"margin": 5.8, "all methods": {"on_each_member's_sign": {"agree": 3, "disagree": 0}, "on_each_pair's_order": {"agree": 3, "disagree": 0}}, "PBEsol against r²SCAN+rVV10": {"on_each_member's_sign": {"agree": 3, "disagree": 0}, "on_each_pair's_order": {"agree": 3, "disagree": 0}, "mean_difference": 9.87, "mean_absolute_difference_as_percent_of_the_mean_size": 8.3, "mean_absolute_difference_in_changes_between_members_as_percent_of_their_mean_size": 13.1}, "LDA against r²SCAN+rVV10": {"on_each_member's_sign": {"agree": 3, "disagree": 0}, "on_each_pair's_order": {"agree": 3, "disagree": 0}, "mean_difference": -12.8, "mean_absolute_difference_as_percent_of_the_mean_size": 17.5, "mean_absolute_difference_in_changes_between_members_as_percent_of_their_mean_size": 27.1}}}, {"quantity": "the gap, in eV", "methods_and_checks": [{"for": ["n = 0"], "about": "DFT in VASP at 0 K, in small ordered cells, from structures that the learned potential PET-MAD proposed. Each functional has its own relaxations, but for the hybrids and any G₀W₀, which are on the r²SCAN+rVV10 structures. Of the checks against measurements that bear on such cells, HSE06 passed 1 and missed none, as the members' records say."}, {"for": ["n = 1 in 8 formula units, Sr₆Ti₉O₂₄", "n = 1 in 4 formula units, Sr₂Ti₅O₁₂"], "about": "DFT in VASP at 0 K, in small ordered cells, from structures that the learned potential PET-MAD proposed. Each functional has its own relaxations, but for the hybrids and any G₀W₀, which are on the r²SCAN+rVV10 structures. Of the checks against measurements that bear on such cells, HSE06 passed 1 and missed none, as the members' records say. A doped cell is one arrangement in one shape of cell, either of which can decide the sign of a change."}], "members": [{"member": "n = 0", "note": "Its own record lists a doubt.", "r²SCAN+rVV10": 2.38, "PBEsol": 2.12, "LDA": 1.98, "HSE06": 3.49, "dielectric-dependent hybrid": 3.42}, {"member": "n = 1 in 8 formula units, Sr₆Ti₉O₂₄", "note": "Its own record lists a doubt.", "r²SCAN+rVV10": 2.31, "PBEsol": 2.07, "LDA": 2.04, "HSE06": 3.54, "dielectric-dependent hybrid": 3.58}, {"member": "n = 1 in 4 formula units, Sr₂Ti₅O₁₂", "note": "The perovskite cell ends in another form in the LDA than in r²SCAN+rVV10 and PBEsol, so their values are for different structures, in which some distances differ by about 0.5 Å or more, even at one volume. Its own record lists a doubt.", "r²SCAN+rVV10": 3.05, "PBEsol": 2.67, "LDA": 2.58, "HSE06": 4.26, "dielectric-dependent hybrid": 4.43}], "agreement": {"margin": 0.02, "all methods": {"on_each_member's_sign": {"agree": 3, "disagree": 0}, "on_each_pair's_order": {"agree": 2, "disagree": 1}}, "PBEsol against r²SCAN+rVV10": {"on_each_member's_sign": {"agree": 3, "disagree": 0}, "on_each_pair's_order": {"agree": 3, "disagree": 0}, "mean_difference": -0.293, "mean_absolute_difference_as_percent_of_the_mean_size": 11.4, "mean_absolute_difference_in_changes_between_members_as_percent_of_their_mean_size": 18.9}, "LDA against r²SCAN+rVV10": {"on_each_member's_sign": {"agree": 3, "disagree": 0}, "on_each_pair's_order": {"agree": 2, "disagree": 1}, "mean_difference": -0.38, "mean_absolute_difference_as_percent_of_the_mean_size": 14.7, "mean_absolute_difference_in_changes_between_members_as_percent_of_their_mean_size": 27.0}, "HSE06 against r²SCAN+rVV10": {"on_each_member's_sign": {"agree": 3, "disagree": 0}, "on_each_pair's_order": {"agree": 2, "disagree": 1}, "mean_difference": 1.18, "mean_absolute_difference_as_percent_of_the_mean_size": 45.9, "mean_absolute_difference_in_changes_between_members_as_percent_of_their_mean_size": 16.2}, "dielectric-dependent hybrid against r²SCAN+rVV10": {"on_each_member's_sign": {"agree": 3, "disagree": 0}, "on_each_pair's_order": {"agree": 2, "disagree": 1}, "mean_difference": 1.23, "mean_absolute_difference_as_percent_of_the_mean_size": 47.7, "mean_absolute_difference_in_changes_between_members_as_percent_of_their_mean_size": 45.9}}}]}